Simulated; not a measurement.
{"formula": "PbSe", "space_group": "Fm-3m", "property": "point defect", "of": {"defect": "Tl on Pb's site"}, "method": {"name": "DD-RSH-CAM supercell at one k-point, with the atoms relaxed from where r²SCAN+rVV10 left them after a search in PBEsol, and corrected for its size, with r²SCAN+rVV10's changes of energy in a larger supercell of 128 atoms", "program": "VASP 6.6.1, with our DFT code for the band gap and the permittivities, and pydefect 0.10.1 for the correction", "known_error": "Four deep acceptors' levels were 0.4 to 1.2 eV deeper than measured; those tests had no larger supercell and no relaxation in the hybrid."}, "notes": ["Spin–orbit coupling is left out, and could move a level in the 6p shell of Tl by half an eV or more, though hardly one in its 6s shell.", "Only the nearest neighbours are listed, so longer bonds may be left out.", "A shallow level's depth isn't the hybrid's own, since the model takes its mass and permittivity from the study in r²SCAN.", "The remaining notes are on the crystal's structure and ground state.", "Without spin–orbit coupling, the gap in r²SCAN+rVV10 of a compound of Pb, Bi or Po can be far wider than the real one, as it is in PbTe and Bi₂Te₃.", "With spin–orbit coupling a gap in r²SCAN+rVV10 is usually too narrow, so it needn't be nearer the real one than the gap without."], "values": {"host_band_gap_eV": 0.53, "stable_charges": [0, -1], "transition_levels": [{"charges": "0/-1", "above_valence_band_eV": 0.0, "below_conduction_band_eV": 0.53, "kind": "shallow acceptor"}]}, "structure": {"cell": {"a": 6.14}, "sites": [["Pb", "4a", 0, 0, 0], ["Se", "4b", 0.5, 0.5, 0.5]], "relaxed_in": "r²SCAN+rVV10", "starting_structure": "a measured one from the Crystallography Open Database"}, "ground_state": {"method": "r²SCAN+rVV10", "program": "our DFT code", "energy_above_hull_meV_per_atom": 0, "magnetic_order": "none"}, "notes_on_the_results": {"notes": ["Charges from +1 to −1 were calculated, in a supercell of 54 atoms whose images lie 13.0 Å apart. There, at one mean-value k-point, away from Γ, VASP relaxed six defect structures with PBEsol, and then, with r²SCAN+rVV10, the best at each charge that the defect held. A relaxation stops, often at its first step in the second functional, once it is predicted to gain under 4 meV more in the first or 8 meV in the second, and that gain is counted. One that runs out of steps may have up to 50 meV left. The size correction (after Kumagai and Oba) uses a static permittivity of over 200.", "VASP then relaxed the perfect cell and three of the defect's structures in DD-RSH-CAM, on the same lattice but without dispersion forces. The perfect cell's atoms hardly moved. The valence-band top is the perfect cell's highest level, moved by r²SCAN's step from its k-point to the true top, and the gap of 0.5 eV is DD-RSH-CAM's by our DFT code. Spin–orbit coupling is left out, and may narrow that gap by up to about 1 eV. DD-RSH-CAM's share of exact exchange falls from 100% at short range to 6% at long range, which is the inverse of the crystal's electronic permittivity, and is half way between at 0.4 Å.", "With r²SCAN+rVV10, VASP also relaxed the states that are stable or nearly so in a larger supercell, of 128 atoms whose images lie 17.4 Å apart, and corrected them likewise. That changed their energies by +0.20 eV at +1 and −0.02 eV at −1. DD-RSH-CAM wasn't run in that cell, and its energies at those charges are given the same changes.", "As the Fermi level rises through the gap, the defect's charge goes from 0 to −1. (0/−1) is shallow: no deeper state of its hole was found, and a hydrogen-like model with a calculated band mass of 0.15 free-electron masses binds it by under 0.01 eV. No positive state was found to be stable in the gap (though the crossing (+1/−1) lies only 0.14 eV inside the valence band).", "Counting from the valence-band top, the study from r²SCAN+rVV10's energies, in HSE06's gap of 0.7 eV, has (0/−1) shallow, under 0.01 eV from the valence-band top by a hydrogen-like model.", "At a charge of −1, it has 6 Se at 3.18 Å, where Pb had 6 Se at 3.07 Å.", "The defect's own relaxation in DD-RSH-CAM gained 0.02 eV at +1, 0.00 eV at 0 and 0.00 eV at −1.", "The remaining notes are on the crystal's structure and ground state.", "An estimate puts this formula's other structure higher. It rests on a stored DFT result in our DFT code's r²SCAN+rVV10."]}, "run_times": {"this_property": ["Our DFT code, r²SCAN DFPT permittivity and Born charges with their ground state (2 atoms, 9×9×9 k-mesh, 9×9×9 k-mesh for the density and further k-points of its own for the field's response): 11 s on 4 vCPUs (AMD EPYC).", "Our DFT code, RPA@r²SCAN dielectric matrix at one q-point with its ground state (2 atoms, 2×2×2 k-mesh, 519 empty bands, 150 eV screening cutoff): 3 s on 4 vCPUs (AMD EPYC).", "Our DFT code, DD-RSH-CAM single point (2 atoms, 6×6×6 k-mesh): 7 s on 16 vCPUs (AMD EPYC).", "Our DFT code, r²SCAN single point, 2 runs (2 atoms): 3 s (6×6×6 k-mesh) and 5 s (9×9×9 k-mesh) on 4 vCPUs.", "Our DFT code, r²SCAN single point with band energies, 3 runs (2 atoms, 7×7×7 k-mesh): from 3 s (bands at 3 k-points) to 5 s (bands at 4 k-points) on 4 vCPUs, summing to 13 s.", "Our DFT code, HSE06 single point (2 atoms, 6×6×6 k-mesh): 5 s on 16 vCPUs (AMD EPYC).", "Our DFT code, r²SCAN DFPT Γ-point phonons, permittivity and Born charges with their ground state (2 atoms, 9×9×9 k-mesh, 9×9×9 k-mesh for the density and further k-points of its own for the field's response): 30 s on 4 vCPUs (Intel Xeon).", "Our DFT code, r²SCAN DFPT Γ-point phonons with their ground state (2 atoms, 14×14×14 k-mesh): 6 s on 16 vCPUs (AMD EPYC).", "pydefect, finite-size charge corrections, 14 runs: 1 to 3 s each on 4 vCPUs, summing to 28 s.", "Its runs, timed or not, include those on the perfect crystal, and the semilocal search for the defect's structures."]}}